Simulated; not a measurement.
{"film": "amorphous In–Ga–Zn oxide (In:Ga:Zn = 1:4:1)", "defect": "one added H", "series": "Added H atoms in amorphous In–Ga–Zn oxide (In:Ga:Zn = 1:4:1), from site to site", "method": "Plane-wave PAW DFT in our DFT code, at the one k-point (¼, ¼, ¼) and at the film's own fixed lattice. r²SCAN found the structures, with the middle of a smooth cutoff at 330 eV in the searches and then at 540 eV. HSE06, DD-PBE0 and HISS are single points at those structures, at 510 eV. DD-PBE0 has 1/ε∞ = 0.294 of exact exchange, by the film's calculated ε∞, and HISS is a double range-separated hybrid. An even number of electrons was relaxed without spin, and then tested for a lower magnetic state in r²SCAN, but in the hybrids only at saddles with a narrow gap. \"HSE06, relaxed\" is no single point, but has each structure converged again in HSE06. At each charge DFT relaxed starting structures about the site, and for a full shell that stayed there a learned potential proposed more. The lowest form at the site was taken, which needn't be the lowest in the cell. Where hops were searched, it then settled, step by step, into any lower minimum that it reaches with its electrons kept, either over less than 0.2 eV or, if that minimum is no hop away, by a way no higher than its lowest hop. Values are for the settled form unless they say otherwise. H was searched throughout one sphere, of radius 3.5 Å about an O, so its forms lie at different places. At +1 it's a hydroxyl. At −1 it was searched as H⁻ on metal, and separately as a hydroxyl beside two electrons that metals trap within 4.2 Å of the H, and a level takes the lower of those in each method unless it says otherwise. That second search mostly began by drawing two metals together as the O between them made way. It had no learned potential, hops or settling, so how fast its form arises is unknown, and charge 0 wasn't started from it. A formation energy has the Fermi level at the conduction edge, counts O from ½O₂ and H from ½H₂ at rest, and has Kumagai and Oba's correction for a charge's images. A level (q/q′) is the Fermi level at which those charges tie. Levels are counted from the same method's conduction edge in the perfect cell, with its atoms at rest, so a negative one is in the gap and a positive one in the band. That edge is at Γ, from a 2×2×2 mesh. Electrons that spread over more than a quarter of the atoms are the band's, and give no value. Atoms' shares and charges, lengths and harmonic wavenumbers are r²SCAN's. A free energy adds the ideal gas and three modes for each atom that comes or goes, and no other change in the film's vibrations or edges. To see whether the glass itself had relaxed, each full shell's form was undone, with any missing O put back in the best of up to 25 holes. A form one hop away wasn't, and may include such a gain. It's the end of one of the lowest few hops, and others may end lower. In, Ga and Zn count as bonded to O within 2.65, 2.35 and 2.5 Å, and to H within 2.45, 2.2 and 2.25. A bond to O is broken or made if it passes that by 0.15 Å on both sides. Coordinates are in Å from the O, the vacant site, the H or the middle of two H.", "film's_making": "The film is modelled by 8 cubic, periodic and stoichiometric cells of 174 atoms, with no surface and no hydrogen of their own. A learned potential cooled each from a melt, at 10 K/ps from 1,900 to 700 K, at no pressure. r²SCAN relaxed the cells to zero pressure, though a cube keeps a shear stress of about 1 GPa, and aged them: it put a vacancy (neutral, and +2) or a proton at each O, or a hydride beside each metal atom, relaxed, undid that and relaxed again, and kept any form that was over 0.04 eV lower with no O–O or metal–metal bond. A wider search can still find lower ones. A sputtered or ALD film isn't made so, and its structure may differ.", "known_errors": "At 34 sites r²SCAN's search was repeated with twice the effort and another seed. Of their 60 forms, 49 kept their energy within 0.05 eV. Seven came out lower, by up to 0.4 eV (about 30% of r²SCAN's gap), and four higher, by up to 0.75. Forms in five compositions were relaxed again in cells eight times as large, in r²SCAN at the lower cutoff and with no new search. Some bare vacancies then gave their electrons to the band, and fell by 0.4 to 1.5 eV (30% of r²SCAN's gap or more), so the small cell can hold forms that a film wouldn't. They were all three neutral ones whose filled level lay within 0.3 eV of the conduction edge, three of 13 from there to 0.7, and seven of nine at +1 within 0.6, but none of 13 deeper forms. With electrons kept at the defect, 39 levels moved by 0.05 eV (root mean square; 4% of that gap), and 81 formation energies by 0.06, but 20 others, in which more than five atoms move over 0.5 Å, by 0.18 (15%). At the same structures, 16 r²SCAN levels differed in VASP by 0.04 eV, and 40 formation energies by 0.07 (root mean squares; 3 and 5% of the gap). From each method's conduction edge, 29 levels lay on average 0.57 eV higher in r²SCAN than in the RPA with G₀W₀'s edge, and 0.40 higher in HSE06 (19 and 14% of G₀W₀'s gap). DD-PBE0's and HISS's differed from the RPA's by 2 and 5% of it (root mean squares), though their gaps are 17% wider. Those tests were made before the hydroxyl was searched at −1. With about twice the starts its energy stayed within 0.05 eV at 17 of 24 sites, fell at six, by up to 0.3 eV (about 25% of r²SCAN's gap), and rose at one, by 0.4. A site then also starts from the whole cell's other minima, which lowered about one in eight, by a median of 0.3 eV and up to 1.2. Others may be missed by as much. In cells eight times as large, 20 forms with two electrons trapped beside one H were relaxed again too. Five of the nine whose filled level lay over r²SCAN's conduction edge or within 0.3 eV of it gave them to the band, but none of 11 deeper ones. With their electrons kept, their levels moved by 0.05 eV (root mean square; 3% of r²SCAN's gap). With the hydroxyl, 13 r²SCAN levels differed in VASP by 0.02 eV (2% of the gap), and 11 lay on average 0.57 eV over the RPA's, HSE06's 0.36 over, DD-PBE0's 0.04 under and HISS's 0.06 over (19, 12, 1 and 2% of G₀W₀'s gap). The correction for images puts its whole charge at the H, which by a model of two point charges lowers its level by about 0.02 eV.", "lab_check": "We found no measured thermodynamic level or formation energy of this defect in an amorphous film, so those and their trends with composition are unchecked. r²SCAN and HSE06 make H a shallow donor in crystalline ZnO, In₂O₃ and β-Ga₂O₃, as H or muonium is observed to be, while DD-PBE0 and HISS put its (+1/−1) level 0.3 eV under β-Ga₂O₃'s conduction edge. In dense amorphous InGaZnO₄ each method makes the lowest H⁺ stabler than the lowest H⁻ up to the conduction edge, in all eight cells, and in HSE06 no neutral atom was stable at any of 58 sites, as measured carriers and muons imply. A hydroxyl beside two trapped electrons, which was searched after that check, is stabler than the cell's lowest H⁺ at the edge in one of them in DD-PBE0 and HISS, and in none in r²SCAN or HSE06. With no bar set, H⁻'s filled level there (at the 50 or so sites where it stood out from the valence band) was on average 27% shallower in HSE06 than a measured state that grows with H but may be OH's, and 3 to 6% deeper in HISS and DD-PBE0. Five of hydrogen's harmonic wavenumbers in crystalline ZnO and In₂O₃ were 5.3% from measured ones in r²SCAN (root mean square, with the stretches' anharmonicity taken out), which just misses our bar of 5%. HSE06's gap of amorphous InGaZnO₄ is 21% under measured ones, and DD-PBE0's and HISS's are 8 to 9% over.", "cell": {"atoms": "In12 Ga48 Zn12 O102", "side_Å": 12.8, "film's_density_g/cm³": 5.53}, "site": "cell 8, site 73, an O that was chosen at random, apart from its cell's others", "cell's_gap_eV": {"r²SCAN": 1.56, "HSE06": 2.76, "DD-PBE0": 3.91, "HISS": 3.7, "HSE06, relaxed": 2.81}, "calculated_static_permittivity_in_the_correction": 11.9, "charges": [{"charge": "+1", "starting_structures": "59, of which 10 went to another place or bonding", "hydrogen_is": "a hydroxyl", "hydrogen": [{"nearest_O_Å": 0.981, "next_O_Å": 1.96, "between_those_O_Å": 2.94, "nearest_O's_metals": "Ga at 1.84 Å (4 O), Zn at 2.05 Å (4 O)", "Bader_charge_e": 0.62}], "from_the_chosen_site_Å": 4.54, "film's_change": {"furthest_move": "O by 0.83 Å", "move_over_0.5_Å": "2 O", "bonds_broken": "1 In–O and 1 Ga–O", "bonds_made": "1 In–O"}, "atoms_within_3.5_Å_xyz": "H 0.00 0.00 0.00; O -0.49 0.84 -0.12; O 0.92 -1.73 0.05; Ga -1.99 0.62 -1.16; Zn 0.83 2.29 0.48; O 2.47 1.30 -0.06; O 0.69 1.74 2.33; Ga -0.42 -3.07 0.37; O -3.13 -0.69 -0.49; Ga 2.61 -1.73 0.87; O -1.43 0.40 -2.89; O 1.91 -0.48 -2.62; O -1.89 -2.40 1.25; Ga 2.43 1.18 -1.90; O -2.11 -0.11 2.56; In 1.16 -2.44 -2.06; Ga -1.19 -1.64 2.83; Ga 1.30 0.22 3.24", "H's_wavenumbers_cm⁻¹": [3434, 1150, 666], "formation_energy_eV": {"r²SCAN": -0.91, "HSE06": -0.72, "DD-PBE0": -0.27, "HISS": -0.45, "HSE06, relaxed": -0.67}, "of_which_the_images'_correction_in_r²SCAN_eV": 0.13}, {"charge": "0", "searched_without": "any start from the hydroxyl beside trapped electrons, which with one electron may be a form too, and the lowest", "starting_structures": "2, of which 1 trapped their charge elsewhere in the film and 1 gave electrons to the conduction band", "no_form": "r²SCAN found none here, and the hybrids weren't tried."}, {"charge": "−1", "searched_as": "H⁻ on metal", "starting_structures": "45, of which 3 went to another place or bonding and 6 gave electrons to the conduction band", "hydrogen_is": "H on metal", "hydrogen": [{"nearest_O_Å": 2.497, "its_metals": "Ga at 1.54 Å (3 O)", "Bader_charge_e": -0.4}], "from_the_chosen_site_Å": 3.38, "film's_change": {"furthest_move": "Ga by 1.38 Å", "move_over_0.5_Å": "2 Ga and 1 O", "bonds_broken": "2 Ga–O", "bonds_made": "2 Ga–O"}, "atoms_within_3.5_Å_xyz": "H 0.00 0.00 0.00; Ga 0.37 1.48 -0.25; O -1.46 0.43 -1.98; O -1.72 -1.91 0.07; Ga 1.74 -1.75 -0.83; Ga -2.49 -0.40 -0.67; O 1.64 1.78 1.21; O 1.23 -2.33 0.85; O -0.32 -0.18 2.82; O 2.83 -0.28 -0.29; In -0.63 -2.09 1.92; O 0.99 1.97 -1.90; O -2.79 0.90 0.57; O -0.52 2.96 0.49; Zn -1.71 1.85 2.00; In 0.38 0.43 -3.19; Ga 1.03 1.09 2.92; O 0.44 -2.76 -1.81; O 1.98 -0.83 -2.56", "H's_wavenumbers_cm⁻¹": [1980, 825, 579], "formation_energy_eV": {"r²SCAN": 0.5, "HSE06": 0.44, "DD-PBE0": -0.01, "HISS": 0.17, "HSE06, relaxed": 0.42}, "of_which_the_images'_correction_in_r²SCAN_eV": 0.11, "to_add_for_a_free_energy_eV": {"for its H, against 0.05 bar of H₂": {"100 °C": 0.32}}}, {"charge": "−1", "searched_as": "a hydroxyl beside two trapped electrons", "starting_structures": "92, of which 22 went to another place or bonding, 25 gave electrons to the conduction band and 6 trapped their charge elsewhere in the film", "hydrogen_is": "a hydroxyl", "hydrogen": [{"nearest_O_Å": 0.974, "next_O_Å": 1.91, "between_those_O_Å": 2.88, "nearest_O's_metals": "Ga at 1.88 Å (4 O), In at 2.10 Å (6 O)", "Bader_charge_e": 0.63}], "trapped_electrons": {"of_the_highest_filled_level": "Ga with 3 O has 27% (and gains 0.88 e), In with 4 O has 9% (and gains 0.24 e)", "closest_of_those_metals": "Ga–In at 2.61 Å, against 3.51 in the perfect film"}, "from_the_chosen_site_Å": 3.24, "film's_change": {"furthest_move": "Ga by 1.43 Å", "move_over_0.5_Å": "1 Ga and 1 O", "bonds_broken": "1 Ga–O"}, "atoms_within_3.5_Å_xyz": "H 0.00 0.00 0.00; O 0.24 0.75 -0.57; O -0.23 -1.46 1.20; Ga -1.01 1.62 -1.67; O -1.48 1.07 1.81; Ga -1.95 -0.70 1.62; O -0.81 -2.15 -1.48; In 1.90 0.71 -1.87; Ga 0.12 -2.79 -0.05; O -2.04 0.30 -2.41; O -3.03 -1.05 -0.04; O 1.86 -2.61 -0.54; O 0.85 -0.59 -3.26; O -1.81 2.87 -0.67", "H's_wavenumbers_cm⁻¹": [3522, 998, 550], "trapped_electrons'_Kohn–Sham_level_eV": {"r²SCAN": -0.53, "HSE06": -1.14, "DD-PBE0": -2.12, "HISS": -1.67, "HSE06, relaxed": -1.17}, "formation_energy_eV": {"r²SCAN": 1.16, "HSE06": 0.89, "DD-PBE0": 0.42, "HISS": 0.58, "HSE06, relaxed": 0.88}, "of_which_the_images'_correction_in_r²SCAN_eV": 0.1, "to_add_for_a_free_energy_eV": {"for its H, against 0.05 bar of H₂": {"100 °C": 0.43}}, "relaxed_at_+1,_in_r²SCAN_at_the_lower_cutoff": {"over_the_form_given_at_+1_eV": 0.96, "film's_furthest_atom_from_its_first_place_Å": 0.27}}], "level_(+1/−1)_from_the_conduction_edge_eV": {"r²SCAN": 0.71, "HSE06": 0.58, "DD-PBE0": 0.13, "HISS": 0.31, "HSE06, relaxed": 0.55}, "that_level_with_each_form_at_−1_eV": {"searched as H⁻ on metal": {"r²SCAN": 0.71, "HSE06": 0.58, "DD-PBE0": 0.13, "HISS": 0.31, "HSE06, relaxed": 0.55}, "searched as a hydroxyl beside two trapped electrons": {"r²SCAN": 1.04, "HSE06": 0.8, "DD-PBE0": 0.35, "HISS": 0.51, "HSE06, relaxed": 0.77}}, "stable_charge_at_the_conduction_edge,_before_any_hop": {"r²SCAN": "+1", "HSE06": "+1", "DD-PBE0": "+1", "HISS": "+1", "HSE06, relaxed": "+1"}, "those_methods_agree_on_it": true, "notes": ["At charge +1, it settled outside the places or the bonding that were searched, and the values are for where it went.", "At charge +1, the film doesn't go back once the defect is undone, but in r²SCAN stays 0.13 eV over where it began.", "In the first form at −1, the film doesn't go back once the defect is undone, but in r²SCAN stays 0.80 eV over where it began."], "note_on_the_runs": "A run of rough relaxations has up to four, with the time of all and the steps of the longest.", "run_times": ["rough r²SCAN relaxations of a search, in our DFT code, 30 runs (174 to 175 atoms): 40 to 615 s each on 8 vCPUs (AMD EPYC).", "relaxations with a learned potential, and not DFT, 2 runs (175 atoms): 7 s each on one shared H100.", "rough r²SCAN relaxations of a search, in our DFT code, 30 runs (174 to 175 atoms): 83 to 2,215 s each on 4 vCPUs (AMD EPYC, Intel Xeon).", "r²SCAN relaxation and single point, in our DFT code, 6 runs (174 to 175 atoms): 142 to 600 s each on 8 vCPUs (AMD EPYC, Intel Xeon).", "single points in HSE06, DD-PBE0, HISS, with the search for lower states, in our DFT code, 3 runs (174 to 175 atoms): 43 to 66 s each on one H100.", "HSE06 relaxation and single point, in our DFT code, 3 runs (174 to 175 atoms): 25 to 32 s each on one H100.", "r²SCAN force constants by finite differences, in our DFT code, 3 runs (175 atoms): 399 to 1,130 s each on 8 vCPUs (Intel Xeon).", "single points in HSE06, DD-PBE0, HISS, with the search for lower states, in our DFT code (175 atoms): 602 s on 16 vCPUs (AMD EPYC).", "HSE06 relaxation and single point, in our DFT code (175 atoms): 365 s on 16 vCPUs (AMD EPYC).", "the molecule H₂ in each method, in our DFT code (2 atoms): 68 s on one H200.", "single points in r²SCAN, HSE06, DD-PBE0, HISS, with the search for lower states, in our DFT code (174 atoms): 137 s on one H100.", "single points in HSE06, with the search for lower states, in our DFT code (174 atoms): 43 s on one H100."]}